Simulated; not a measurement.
{"film": "hydrogenated amorphous silicon carbide (SiC:H) with 42% H", "guest": "Cu", "charge": "0", "method": "Plane-wave PAW DFT in our DFT code, at Γ, in fixed periodic cells with one added atom of the guest. Many starts were proposed by a learned potential, and r²SCAN found every structure here, with a cutoff of 330 eV, coarse grids and a held total spin. Energies are single points at those structures, with a free spin and the program's search for lower electronic states, in r²SCAN, r²SCAN+rVV10 and PBEsol at 570 eV, and in HSE06 and DD-PBE0 at 510 eV. (The cutoffs are smooth, and the program's warnings quote their upper ends, 10% higher.) Another method may prefer another site, spin or path than r²SCAN's. DD-PBE0 is PBE0 with 1/ε∞ of exact exchange, here 0.24. A full shell with a wide gap was tested for a magnetic state only in r²SCAN. There is no spin–orbit coupling, and no thermal or zero-point term. A cell's highest filled and lowest empty Kohn–Sham levels are given where they lie at the guest, shifted for its images, which can put them outside the gap.", "cells": "The film is modelled by 5 periodic cells, with no surface, which were chosen from 12 for a low energy and a wide gap. Each was built from chosen groups, with no dangling bond, by Wooten, Winer and Weaire's bond switching on our own rough springs, at a chosen 1.95 g/cm³, so its chemistry is assumed, and a deposited film has more defects. The learned potential PET-MAD-S 1.6 then relaxed each, with or without a brief anneal, and kept whichever of 70 or more local disturbances lowered it, and r²SCAN+rVV10 relaxed it to zero stress. This record uses 3 of them.", "check_against_measurements": "This film and charge haven't been checked. In the method's main check, which it missed, singly charged ions' barriers in SiO₂ and As₂Se₃ were about a quarter too low. Six looser comparisons were from 56% too low to 31% too high, and four disputed or doubtful measurements were missed by factors of 2 to 9.", "known_errors": "Cells' barriers scatter by a median 21% of their mean. A missed chain leaves a barrier too high, and a missed site too low. Searched twice as hard from another seed, 11 barriers under 2.8 eV moved by a mean of 7% (37% at worst). Higher ones are usually too high: 11 moved by a mean of 12% (39% at worst), mostly downwards. The RPA, at r²SCAN's structures, differed from 113 full shells' barriers by a mean of 4%, and VASP's r²SCAN from 14 barriers by 1%. In cells four times as large, 9 barriers at charge +1 moved by a mean of 1.4%, and 3 other saddles weren't found again. Real films have rarer and deeper traps, and other defects, than a few small cells do.", "film_alone": {"atoms_in_a_cell": {"Si": 40, "C": 44, "H": 60}, "density_g_per_cm3": 1.98, "r²SCAN_permittivity_at_Γ_as_a_median_of_three_cells": {"static": 5.76, "optical": 4.25}, "gap_at_Γ_eV": {"r²SCAN": 3.09, "r²SCAN+rVV10": 3.06, "PBEsol": 2.67, "HSE06": 3.7, "DD-PBE0": 4.37}}, "definitions": "A cell's barrier is the highest top on the lowest chain of hops found that takes the guest from its lowest site to a site at least 10 Å away, and counts from the lowest site. The search, in r²SCAN, pulled the guest from the low sites in many directions, ran elastic bands between some of them, converged the saddles that mattered, and relaxed to both sides of each. The other methods were run only at the first site and r²SCAN's one or two highest tops, so they can miss their own highest. It's that atom's own barrier, with no field and no other defect. The charge is the whole cell's, and the barrier has no correction for its images. The film's strain energy is that of its atoms as they stand, with the guest taken away, over the untouched film. Its lasting change compares the last site with the first, each emptied and relaxed. Two of the film's atoms count as bonded up to 0.33 Å over their covalent radii's sum, unless both are Si, Ge, B or P and they share two or more N, O or C neighbours. A bond is listed as broken or made only if their distance also changes by over 0.5 Å, and a metal's contacts with metals, Si or Ge aren't listed.", "this_charge's_mean_energy_over_the_stablest_at_mid-gap_eV": {"r²SCAN": 0.1, "HSE06": 0.04}, "mean_barrier_eV": {"r²SCAN": 1.84, "r²SCAN+rVV10": 1.83, "PBEsol": 1.67, "HSE06": 1.6, "DD-PBE0": 1.61}, "methods_spread_percent_of_r²SCAN's": 13, "methods_agree_on_the_cells'_order": true, "rates": {"about": "log₁₀ of the rate a second of such a move, from each method's mean barrier, with an assumed prefactor of 10¹³ a second, no field, and the film and the charge unchanged. An error of 0.2 eV is 1.5 powers of ten at 400 °C.", "100 °C": {"r²SCAN": -11.9, "r²SCAN+rVV10": -11.7, "PBEsol": -9.6, "HSE06": -8.6, "DD-PBE0": -8.7, "r²SCAN's_slowest_and_fastest_cells": [-23.7, -4.9]}, "400 °C": {"r²SCAN": -0.8, "r²SCAN+rVV10": -0.7, "PBEsol": 0.5, "HSE06": 1.0, "DD-PBE0": 0.9, "r²SCAN's_slowest_and_fastest_cells": [-7.4, 3.1]}}, "by_cell": {"cell 1": {"search": "218 pulls and 17 bands met 64 sites and 19 converged saddles, in 8,368 force calls, of which the last 3,867 gained little or nothing.", "barrier_eV": {"r²SCAN": 1.33, "r²SCAN+rVV10": 1.34, "PBEsol": 1.13, "HSE06": 1.0, "DD-PBE0": 1.02}, "r²SCAN": {"lowest_site": {"film's_bonds_changed": {"broken": {"Si–H": 1}}, "neighbours_Å": "H 1.53, H 1.83, Si 2.28, Si 2.45", "cell's_moment_μB": 1.0, "guest's_Hirshfeld_moment_μB": 0.24, "highest_filled_level": {"over_the_film's_valence_edge_eV": 1.05, "share_on_the_guest": 0.2}, "lowest_empty_level": {"over_the_film's_valence_edge_eV": 1.64, "share_on_the_guest": 0.21}, "film's_strain_energy_eV": 3.2, "atoms_within_3.6_Å_of_the_guest_xyz": "H 0.05 -0.17 1.52; H 1.05 -1.32 -0.73; H -0.56 -2.15 0.28; Si 0.19 2.27 -0.15; Si 0.52 -0.85 -2.09; Si -1.19 1.08 -1.84; H 2.37 -0.25 0.64; H -2.23 1.02 0.41; C -2.51 0.67 -0.59; C 3.19 0.46 0.71; H -1.57 2.44 1.61; C -0.84 -3.21 0.35; C -0.62 2.97 1.50; C 1.87 2.72 -0.96; C -0.63 2.89 -1.81; H -0.01 2.58 2.32; Si -3.29 -1.03 -0.43; H 2.99 1.09 1.59"}, "highest_top": {"distance_from_the_lowest_site_Å": 4.2, "film's_bonds_changed_since_then": {"made": {"Si–H": 1}}, "neighbours_Å": "H 1.66, H 2.04, H 2.10, Si 2.66", "cell's_moment_μB": 1.0, "guest's_Hirshfeld_moment_μB": 0.33, "film's_strain_energy_eV": 0.26, "atoms_within_3.6_Å_of_the_guest_xyz": "H 0.30 0.90 1.36; H -1.99 -0.43 0.21; H 1.78 0.94 -0.56; H -1.13 0.66 -1.82; H 1.20 -0.58 -1.81; Si 0.81 -0.08 2.44; C -2.07 -1.52 0.25; Si -0.51 -2.54 0.60; C 0.60 -1.83 1.90; H 0.44 1.78 -2.12; C 0.86 -0.90 -2.81; H -2.13 1.07 2.01; Si -0.87 -0.18 -3.04; C 2.76 1.48 -0.64; H -2.75 -1.73 1.09; H 1.08 2.46 2.16; H 3.32 1.09 0.21"}, "hops": [{"top_eV": 1.1, "neighbours_at_the_top_Å": "H 1.51, H 1.91, C 2.33, Si 2.53", "next_site_eV": 0.72, "neighbours_there_Å": "H 1.49, C 2.02", "guest_moves_Å": 2.9, "film's_largest_move_Å": 0.3}, {"top_eV": 1.33, "neighbours_at_the_top_Å": "H 1.66, H 2.04, H 2.10, Si 2.66", "next_site_eV": 0.9, "neighbours_there_Å": "H 1.68, H 1.72", "guest_moves_Å": 7.0, "film's_largest_move_Å": 1.7, "lesser_sites_passed": 4}, {"top_eV": 1.05, "neighbours_at_the_top_Å": "H 1.69", "next_site_eV": 0.82, "neighbours_there_Å": "H 1.73, H 1.74, H 1.75", "guest_moves_Å": 2.2, "film's_largest_move_Å": 0.1}, {"top_eV": 1.11, "neighbours_at_the_top_Å": "H 1.65, H 1.66, H 2.08, H 2.22", "next_site_eV": 1.08, "neighbours_there_Å": "H 1.67, H 1.67, H 1.70", "guest_moves_Å": 1.6, "film's_largest_move_Å": 0.7}], "film's_bonds_changed_at_the_end": {"made": {"Si–H": 1}}, "lasting_change_in_the_film_eV": 0.0}}, "cell 2": {"search": "12 paths that a learned potential proposed, 359 pulls and 27 bands met 113 sites and 47 converged saddles, in 15,990 force calls, of which the last 7,481 gained little or nothing.", "barrier_eV": {"r²SCAN": 2.72, "r²SCAN+rVV10": 2.7, "PBEsol": 2.42, "HSE06": 2.75, "DD-PBE0": 2.75}, "r²SCAN": {"lowest_site": {"film's_bonds_changed": {"broken": {"Si–C": 3}, "made": {"Si–Si": 1, "Si–C": 1}}, "neighbours_Å": "H 1.74, H 1.80, C 1.94, C 2.11", "cell's_moment_μB": 1.0, "guest's_Hirshfeld_moment_μB": 0.22, "lowest_empty_level": {"over_the_film's_valence_edge_eV": 1.21, "share_on_the_guest": 0.2}, "film's_strain_energy_eV": 1.77, "atoms_within_3.6_Å_of_the_guest_xyz": "H -1.41 -1.01 -0.15; H -0.65 0.27 1.66; C 1.11 1.50 -0.53; C 1.39 -1.38 0.80; Si 0.23 -0.88 2.21; Si -0.95 -2.12 -1.16; Si 2.09 0.64 -1.89; H -2.54 1.48 0.47; H -0.38 2.31 1.86; Si 1.16 -2.76 -0.46; Si -0.04 2.72 -1.41; Si 1.97 2.11 1.09; H -1.90 -1.72 1.81; C -0.96 -1.10 -2.77; Si 3.08 -0.68 0.70; H -3.04 0.16 -1.57; C -1.17 -2.07 2.53; C 0.58 2.53 2.34; Si 0.78 -0.55 -3.36; Si -2.17 0.44 -2.74"}, "highest_top": {"distance_from_the_lowest_site_Å": 1.0, "film's_bonds_changed_since_then": {"broken": {"Si–C": 2}, "made": {"Si–C": 2}}, "neighbours_Å": "C 1.98, C 2.00, Si 2.17, Si 2.19, Si 2.44", "cell's_moment_μB": 1.0, "guest's_Hirshfeld_moment_μB": 0.2, "highest_filled_level": {"over_the_film's_valence_edge_eV": 0.63, "share_on_the_guest": 0.18}, "lowest_empty_level": {"over_the_film's_valence_edge_eV": 1.27, "share_on_the_guest": 0.2}, "film's_strain_energy_eV": 3.93, "atoms_within_3.6_Å_of_the_guest_xyz": "C 0.60 -1.71 -0.80; C 0.57 1.25 -1.45; Si -1.14 -0.27 1.83; Si -0.85 -1.03 -1.73; Si 1.50 1.91 0.17; H -2.13 -1.04 -0.99; Si 2.33 -1.03 -0.44; C 2.55 0.43 0.82; H -0.76 2.56 1.02; C 0.22 2.54 1.49; H -1.99 0.93 2.06; C 0.31 -0.10 3.03; Si 2.08 -0.30 2.51; H -2.74 1.78 -0.36; Si 1.71 0.53 -2.84; Si -0.39 2.55 -2.35; H -1.81 -2.56 1.56; C -2.29 -1.71 2.04; H 2.24 -1.74 2.22"}, "hops": [{"top_eV": 2.72, "neighbours_at_the_top_Å": "C 1.98, C 2.00, Si 2.17, Si 2.19, Si 2.44", "next_site_eV": 1.47, "neighbours_there_Å": "H 1.88, C 1.95, H 1.95, Si 2.40, C 2.62", "guest_moves_Å": 3.0, "film's_largest_move_Å": 2.0, "lesser_sites_passed": 3}, {"top_eV": 2.08, "neighbours_at_the_top_Å": "C 1.94, C 1.95, Si 2.26, Si 2.64", "next_site_eV": 1.25, "neighbours_there_Å": "C 1.95, C 1.99, Si 2.26, Si 2.40", "guest_moves_Å": 3.8, "film's_largest_move_Å": 1.6, "lesser_sites_passed": 4}, {"top_eV": 1.76, "neighbours_at_the_top_Å": "H 1.60, H 1.90, C 1.92", "next_site_eV": 0.95, "neighbours_there_Å": "H 1.52, H 1.84, C 2.03, H 2.21, Si 2.23", "guest_moves_Å": 1.7, "film's_largest_move_Å": 1.6}, {"top_eV": 2.36, "neighbours_at_the_top_Å": "H 1.96, C 2.18, Si 2.31, Si 2.41", "next_site_eV": 1.59, "neighbours_there_Å": "H 1.96, C 2.01, Si 2.25", "guest_moves_Å": 6.6, "film's_largest_move_Å": 2.1, "lesser_sites_passed": 7}, {"top_eV": 2.3, "neighbours_at_the_top_Å": "H 1.96, C 1.99, H 2.15, Si 2.27", "next_site_eV": 1.39, "neighbours_there_Å": "H 1.50, H 1.63, Si 2.29", "guest_moves_Å": 2.1, "film's_largest_move_Å": 3.4, "lesser_sites_passed": 2}, {"top_eV": 2.18, "neighbours_at_the_top_Å": "H 1.74", "next_site_eV": 1.9, "neighbours_there_Å": "H 1.70, H 1.72, C 2.51, Si 2.52", "guest_moves_Å": 3.5, "film's_largest_move_Å": 1.7, "lesser_sites_passed": 1}], "film's_bonds_changed_at_the_end": {"broken": {"Si–Si": 1, "Si–C": 1}, "made": {"Si–C": 3}}, "lasting_change_in_the_film_eV": -1.42}}, "cell 3": {"search": "163 pulls and 10 bands met 64 sites and 27 converged saddles, in 8,451 force calls, of which the last 3,732 gained little or nothing.", "barrier_eV": {"r²SCAN": 1.46, "r²SCAN+rVV10": 1.45, "PBEsol": 1.47, "HSE06": 1.04, "DD-PBE0": 1.05}, "r²SCAN": {"lowest_site": {"film's_bonds_changed": {"broken": {"Si–C": 2}}, "neighbours_Å": "C 1.94, C 1.96, Si 2.17, C 2.56", "cell's_moment_μB": 1.0, "guest's_Hirshfeld_moment_μB": 0.18, "highest_filled_level": {"over_the_film's_valence_edge_eV": 0.83, "share_on_the_guest": 0.16}, "lowest_empty_level": {"over_the_film's_valence_edge_eV": 1.65, "share_on_the_guest": 0.22}, "film's_strain_energy_eV": 2.86, "atoms_within_3.6_Å_of_the_guest_xyz": "C 0.95 1.28 1.09; C -0.79 -1.77 -0.28; Si 1.78 -0.04 -1.24; Si -0.57 1.19 2.19; C -2.06 0.28 1.48; H -1.33 0.97 -2.03; Si 1.72 -0.16 2.13; Si -1.94 -1.61 1.13; C -2.17 0.34 -1.68; Si -1.48 -1.40 -1.92; Si 0.62 -2.82 0.11; Si -2.68 1.22 -0.07; C 1.77 -2.01 1.46; H 0.13 2.65 -1.57; C 3.40 -0.16 -0.43; C 0.37 0.06 3.44; H -1.17 3.24 -0.33; C 1.95 1.03 -2.72; Si 1.41 3.09 0.90; C -0.14 -1.35 -3.24; H 1.50 -3.00 -1.09"}, "highest_top": {"distance_from_the_lowest_site_Å": 8.6, "film's_bonds_changed_since_then": {"made": {"Si–C": 2}}, "neighbours_Å": "H 1.89, H 2.06, H 2.21", "cell's_moment_μB": 1.0, "guest's_Hirshfeld_moment_μB": 0.54, "highest_filled_level": {"over_the_film's_valence_edge_eV": 0.77, "share_on_the_guest": 0.44}, "lowest_empty_level": {"over_the_film's_valence_edge_eV": 1.92, "share_on_the_guest": 0.38}, "film's_strain_energy_eV": 0.07, "atoms_within_3.6_Å_of_the_guest_xyz": "H -0.70 1.47 -0.95; H -1.86 0.08 -0.89; H 2.19 0.29 -0.09; C -1.76 1.17 -1.06; H 0.93 0.47 -2.26; H 0.80 -2.01 1.53; H -1.21 -2.49 -0.49; H -0.78 2.29 1.60; C 2.89 1.01 -0.57; Si 1.93 1.57 -2.11; H -1.05 -0.78 -3.00; H -0.68 -2.20 2.45; H 0.41 3.19 -1.10; C 0.21 -2.74 2.11; Si -2.79 2.04 0.24"}, "hops": [{"top_eV": 1.34, "neighbours_at_the_top_Å": "H 1.94, C 2.02, Si 2.08, C 2.18, Si 2.21, Si 2.62", "next_site_eV": 0.57, "neighbours_there_Å": "H 1.72, H 1.96, C 2.06, Si 2.20, Si 2.42", "guest_moves_Å": 2.4, "film's_largest_move_Å": 0.5}, {"top_eV": 1.38, "neighbours_at_the_top_Å": "H 1.72, H 1.98, H 2.03, H 2.22", "next_site_eV": 0.97, "neighbours_there_Å": "C 2.06, Si 2.48", "guest_moves_Å": 5.0, "film's_largest_move_Å": 0.9, "lesser_sites_passed": 3}, {"top_eV": 1.46, "neighbours_at_the_top_Å": "H 1.89, H 2.06, H 2.21", "next_site_eV": 1.27, "neighbours_there_Å": "H 1.69, H 2.17, H 2.23", "guest_moves_Å": 4.9, "film's_largest_move_Å": 0.3, "lesser_sites_passed": 4}], "film's_bonds_changed_at_the_end": {"made": {"Si–C": 2}}, "lasting_change_in_the_film_eV": 0.0}}}, "run_times": ["further relaxations at one charge, in r²SCAN at the searches' cutoff, in our DFT code, 3 runs (145 atoms): 91 to 109 s each on one H200.", "a stretch of the search for hops, in r²SCAN at the searches' cutoff, in our DFT code, 4 runs (145 atoms): 441 to 1,462 s each on one H200.", "bands that could complete a lower chain, in r²SCAN at the searches' cutoff, in our DFT code, 3 runs (145 atoms): 38 to 106 s each on one H100.", "single points in r²SCAN, with the search for lower states, in our DFT code, 9 runs (144 to 145 atoms): 85 to 535 s each on 8 vCPUs (AMD EPYC, Intel Xeon).", "single points in r²SCAN, then r²SCAN+rVV10, then PBEsol, with the search for lower states, in our DFT code, 7 runs (145 atoms): 164 to 316 s each on 8 vCPUs (AMD EPYC, Intel Xeon).", "single points in HSE06, then DD-PBE0, with the search for lower states, in our DFT code, 7 runs (145 atoms): 24 to 50 s each on one H200.", "relaxations of the film with the guest taken out, in r²SCAN at the searches' cutoff, in our DFT code, 3 runs (144 atoms): 187 to 196 s each on 4 vCPUs (AMD EPYC).", "searches for saddles and their ends with a learned potential, and not DFT, 2 runs (145 atoms): 317 to 348 s each on one shared H100.", "saddles from proposed paths, in r²SCAN at the searches' cutoff, in our DFT code (145 atoms): 329 s on one H200.", "a stretch of the search for hops, in r²SCAN at the searches' cutoff, in our DFT code (145 atoms): 1,414 s on one H100."]}